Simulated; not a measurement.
{"material": "amorphous SiO₂/largely crystalline HfO₂ with an oxide layer of 50% Pr and 50% Zr", "family": "dipole layers between amorphous silica and largely crystalline hafnia", "design": {"dopant": "Zr", "codopant": "Pr", "share": 50}, "added_cations_1e14_per_cm2": {"Pr": 3.63, "Zr": 3.63}, "method": "Learned potentials made this structure. NEP89 quenched the two films, and PET-MAD relaxed them, and then, with every mass set to 25 u, melted the middle of the stack at 5000 K, held it at 3200 K for 4.5 ps, cooled it to 1400 K in 9 ps and then to 100 K, and relaxed it. r²SCAN in our DFT code at 500 eV (PAW, Γ point, dipole correction) then relaxed it for up to 12 steps, towards 0.12 eV/Å. Atoms tagged 0 stayed where the potentials put them, and those tagged 2 moved as one body. The undoped stacks' and crystalline oxides' values were calculated beforehand in our DFT code, with the same PAW files. A threshold shift is the vacuum step of a blank, which is the same stack with a layer of HfO₂, less this stack's. The learned potential is poor for open 4f shells, so it melted La in place of Pr, and only the DFT relaxation tells the two apart. There Pr is trivalent, with its 4f electrons held in the core, so their levels are left out of the gap.", "check_against_measurements": "This method missed its check: for six elements, differences between mean shifts were 0.32 V off, where 0.25 was allowed and predicting no change gives 0.44. That supports a large change's direction, and not its size. The other quantities are unchecked. No measured shift was compared for Pr. No measured shift was compared for Zr.", "limits": "There is no silicon channel, gate metal or fixed charge, and the layer was put at the interface by hand. The potentials have no explicit long-range electrostatics. PET-MAD's energies favour large dipoles more than r²SCAN's do, so it probably exaggerates differences between layers. The slab's free faces can set its gap. The melt's height is fixed by an assumed volume for each oxide, which the added thickness mostly repeats.", "note": "This is one small glass. Its step scatters from glass to glass by 0.6 to 1.2 V, depending on the layer, so only the mean of many is a prediction. A state's shares are as our DFT code divides it among the atoms, and another division would give other shares.", "caution": "Some of these results are doubtful; see the notes after them.", "zero_of_the_shifts": "The blank only adds HfO₂ to HfO₂, which should shift nothing, yet its vacuum step lies 0.26 ± 0.05 V from that of the stack with no layer, for an unknown cause. So the zero of these shifts is unsure by about that much, and those from the blank were mostly more negative than the measured ones.", "threshold_shift_of_all_cells_V": {"mean": -0.477, "standard_error": 0.066, "cells": 127, "mean_from_the_stack_with_no_layer": -0.214}, "r2SCAN": {"vacuum_step_hafnia_less_silica_eV": -1.596, "slab_gap_eV": 4.427, "highest_filled_state_shares": {"O": 0.95, "Si": 0.02, "Hf": 0.01, "Pr": 0.01, "Zr": 0.01}, "lowest_empty_state_shares": {"O": 0.39, "Si": 0.0, "Hf": 0.61, "Pr": 0.0, "Zr": 0.0}, "threshold_shift_V": 0.214, "largest_force_left_eV_per_angstrom": 0.269, "dopants": {"Pr": {"effective_coordination_number": 5.22, "oxygen_bond_angstrom": 2.406, "share_of_its_oxygens_on_Si": 0.5, "share_of_its_oxygens_on_Hf": 0.44}, "Zr": {"effective_coordination_number": 5.1, "oxygen_bond_angstrom": 2.067, "share_of_its_oxygens_on_Si": 0.26, "share_of_its_oxygens_on_Hf": 0.63}}, "Si_O_Si_bridges": 43, "oxygens_on_one_Si": 10, "O_O_bonds": 0}, "structure_from_the_learned_potentials": {"cell_angstrom": [10.5, 10.5, 29.0], "elements": "O O O O O O O O Si O Si O O O Si O Si O O Si O Si O O Si Si Si O O O Si O O O Si O Si O O O Si O O O O O O O O Si Si Si Si O Si O O O O Si O O Si O Si O Si O O O Si Si Hf O O Hf Hf O O O O Hf O O O O O Hf O Hf O O O O Hf O O Hf O Hf O Hf O O O O O O Hf O O O O Hf Hf Hf O Hf O O Hf O O O Hf O Hf O O O Hf Hf O O Hf O Hf O O O Hf O Hf O O Pr Pr Zr O O Pr O Zr Pr O O Zr O O O Zr O O O O O", "tags": "0010101011011011001010000001111001010101011010001010001011110011101010112121222212122121111211212112121222112222121121221121221221221121111212111111111111111111111111", "positions_angstrom": [[5.346, 7.885, 5.355], [6.791, 5.822, 5.755], [9.798, 10.472, 11.986], [0.037, 2.566, 6.571], [6.206, 7.851, 9.89], [3.437, 4.273, 7.99], [6.68, 7.223, 13.933], [1.665, 0.792, 5.602], [3.399, 9.925, 12.657], [7.303, 10.23, 10.441], [1.586, 2.216, 6.365], [7.254, 4.802, 9.813], [1.405, 10.144, 10.227], [2.336, 8.826, 7.101], [8.249, 10.387, 9.082], [1.738, 3.719, 9.603], [7.77, 0.373, 6.203], [4.191, 5.452, 5.731], [7.416, 4.319, 12.517], [1.474, 7.513, 7.577], [5.735, 2.929, 11.222], [8.383, 5.905, 6.025], [7.542, 0.557, 7.799], [5.347, 9.317, 7.551], [9.937, 8.491, 5.815], [5.214, 8.133, 8.666], [2.143, 9.734, 5.74], [0.733, 4.455, 11.977], [4.627, 9.118, 13.332], [3.861, 8.683, 9.419], [0.104, 0.574, 10.662], [5.153, 6.782, 7.75], [8.458, 3.424, 7.89], [6.569, 7.558, 16.69], [2.932, 2.97, 8.804], [4.072, 0.702, 11.893], [5.375, 6.476, 6.153], [8.1, 7.828, 11.701], [8.534, 5.994, 7.65], [2.793, 8.641, 11.676], [9.028, 3.075, 6.392], [9.354, 0.692, 14.504], [9.822, 4.584, 9.733], [8.937, 9.77, 5.904], [9.227, 7.765, 14.281], [9.098, 7.178, 5.278], [3.725, 9.862, 5.299], [1.899, 6.135, 6.798], [9.642, 0.62, 9.356], [8.52, 4.809, 8.76], [7.547, 8.575, 10.395], [2.922, 4.879, 6.559], [5.168, 9.394, 5.922], [10.449, 7.977, 7.269], [8.627, 0.427, 13.09], [0.84, 8.941, 5.036], [8.521, 8.744, 9.077], [0.315, 2.141, 10.972], [1.799, 9.52, 18.326], [0.46, 3.745, 10.565], [6.382, 10.398, 5.489], [2.355, 1.893, 7.751], [2.381, 8.791, 10.074], [3.834, 2.186, 9.836], [7.303, 3.041, 13.539], [8.192, 1.866, 5.695], [4.261, 2.257, 11.409], [2.261, 3.598, 5.767], [1.607, 7.602, 9.231], [8.988, 4.465, 5.54], [7.956, 8.037, 13.336], [6.423, 4.432, 11.191], [4.02, 2.431, 23.539], [9.421, 4.051, 19.98], [2.731, 4.184, 23.909], [8.168, 9.598, 19.821], [1.354, 4.183, 22.439], [0.232, 9.434, 22.143], [8.012, 5.926, 21.949], [8.007, 9.428, 21.948], [1.542, 2.474, 18.378], [4.017, 9.431, 23.54], [7.166, 5.685, 18.3], [5.485, 5.932, 22.142], [5.171, 7.681, 23.96], [6.895, 4.165, 20.316], [2.758, 9.432, 21.957], [5.762, 7.642, 18.522], [4.057, 7.246, 15.451], [0.318, 4.178, 18.492], [1.899, 5.743, 18.1], [7.976, 7.68, 23.901], [6.864, 0.7, 20.311], [5.304, 5.538, 11.48], [1.354, 7.684, 22.441], [9.414, 0.714, 20.046], [2.726, 0.682, 23.911], [3.142, 9.414, 19.808], [1.665, 7.617, 20.179], [4.022, 5.931, 23.537], [4.532, 9.252, 18.144], [6.606, 4.183, 22.434], [6.827, 2.419, 18.373], [10.417, 7.684, 23.964], [5.173, 4.182, 23.962], [2.728, 7.684, 23.913], [5.231, 0.887, 16.321], [9.559, 2.315, 18.09], [9.265, 9.431, 23.532], [2.762, 5.935, 21.956], [0.235, 2.434, 22.143], [5.481, 9.434, 22.144], [4.295, 2.665, 18.031], [9.267, 2.433, 23.533], [2.633, 6.099, 16.0], [2.967, 2.496, 19.798], [5.168, 0.683, 23.964], [8.237, 2.37, 19.793], [7.975, 0.684, 23.897], [10.415, 0.682, 23.961], [3.105, 5.914, 19.835], [1.153, 7.541, 16.365], [7.978, 4.185, 23.91], [9.874, 6.255, 18.805], [6.598, 0.683, 22.432], [8.009, 2.44, 21.949], [0.708, 7.716, 18.336], [0.238, 5.934, 22.148], [10.42, 4.181, 23.963], [1.666, 0.7, 20.306], [1.352, 0.683, 22.439], [9.267, 5.93, 23.535], [1.647, 4.251, 20.281], [8.268, 3.351, 14.828], [6.601, 7.683, 22.431], [3.156, 4.077, 15.509], [5.652, 4.195, 18.593], [7.194, 7.675, 20.135], [2.179, 5.921, 14.028], [2.76, 2.429, 21.957], [8.29, 5.755, 19.907], [5.482, 2.434, 22.144], [0.407, 0.643, 18.601], [10.073, 4.386, 16.632], [2.245, 10.256, 13.709], [4.332, 6.811, 12.985], [5.581, 9.165, 15.442], [9.865, 2.382, 15.842], [0.813, 2.77, 14.611], [4.189, 4.173, 20.083], [0.508, 9.448, 14.928], [3.334, 3.152, 12.4], [1.897, 3.967, 13.522], [7.815, 5.747, 15.894], [4.538, 5.979, 18.263], [6.986, 9.699, 18.245], [5.564, 0.732, 18.363], [7.604, 9.67, 13.409], [5.941, 4.276, 16.498], [9.766, 9.102, 18.659], [4.759, 2.883, 15.828], [0.282, 0.59, 16.577], [4.14, 0.737, 19.831], [4.242, 7.672, 20.119], [5.799, 2.82, 14.116], [7.815, 1.742, 12.693]]}, "structure_after_r2SCAN": {"cell_angstrom": [10.5, 10.5, 29.0], "elements": "O O O O O O O O Si O Si O O O Si O Si O O Si O Si O O Si Si Si O O O Si O O O Si O Si O O O Si O O O O O O O O Si Si Si Si O Si O O O O Si O O Si O Si O Si O O O Si Si Hf O O Hf Hf O O O O Hf O O O O O Hf O Hf O O O O Hf O O Hf O Hf O Hf O O O O O O Hf O O O O Hf Hf Hf O Hf O O Hf O O O Hf O Hf O O O Hf Hf O O Hf O Hf O O O Hf O Hf O O Pr Pr Zr O O Pr O Zr Pr O O Zr O O O Zr O O O O O", "tags": "0010101011011011001010000001111001010101011010001010001011110011101010112121222212122121111211212112121222112222121121221121221221221121111212111111111111111111111111", "positions_angstrom": [[5.346, 7.885, 5.355], [6.791, 5.822, 5.755], [10.106, 10.34, 11.923], [0.037, 2.566, 6.571], [6.136, 7.836, 9.965], [3.437, 4.273, 7.99], [6.966, 7.171, 13.674], [1.665, 0.792, 5.602], [3.736, 9.864, 12.485], [7.457, 10.16, 10.419], [1.586, 2.216, 6.365], [7.256, 4.838, 9.751], [1.579, 10.172, 10.136], [2.336, 8.826, 7.101], [8.285, 10.294, 8.992], [1.801, 3.688, 9.678], [7.77, 0.373, 6.203], [4.191, 5.452, 5.731], [7.771, 4.272, 12.31], [1.474, 7.513, 7.577], [6.067, 2.719, 11.073], [8.383, 5.905, 6.025], [7.542, 0.557, 7.799], [5.347, 9.317, 7.551], [9.937, 8.491, 5.815], [5.214, 8.133, 8.666], [2.143, 9.734, 5.74], [0.774, 4.293, 11.98], [5.054, 9.079, 12.976], [3.868, 8.668, 9.375], [0.214, 0.494, 10.524], [5.153, 6.782, 7.75], [8.458, 3.424, 7.89], [7.183, 7.689, 16.325], [2.932, 2.97, 8.804], [4.29, 0.57, 11.555], [5.375, 6.476, 6.153], [8.334, 7.779, 11.478], [8.534, 5.994, 7.65], [2.883, 8.611, 11.648], [9.028, 3.075, 6.392], [9.686, 0.61, 14.448], [9.847, 4.585, 9.71], [8.937, 9.77, 5.904], [9.531, 7.655, 13.993], [9.098, 7.178, 5.278], [3.725, 9.862, 5.299], [1.899, 6.135, 6.798], [9.772, 0.326, 9.217], [8.52, 4.809, 8.76], [7.57, 8.504, 10.274], [2.922, 4.879, 6.559], [5.168, 9.394, 5.922], [10.449, 7.977, 7.269], [8.974, 0.36, 13.026], [0.84, 8.941, 5.036], [8.327, 8.643, 8.821], [0.227, 2.079, 10.752], [2.682, 9.59, 17.939], [0.446, 3.696, 10.534], [6.382, 10.398, 5.489], [2.355, 1.893, 7.751], [2.425, 8.764, 10.055], [4.056, 2.229, 9.632], [7.851, 3.034, 13.372], [8.192, 1.866, 5.695], [4.552, 2.131, 11.166], [2.261, 3.598, 5.767], [1.618, 7.582, 9.234], [8.988, 4.465, 5.54], [8.236, 8.003, 13.103], [6.597, 4.283, 11.139], [5.031, 2.508, 23.179], [10.354, 4.12, 19.648], [3.742, 4.262, 23.549], [9.094, 9.687, 19.491], [2.365, 4.26, 22.079], [1.243, 9.511, 21.782], [9.023, 6.004, 21.588], [9.017, 9.506, 21.588], [2.467, 2.493, 18.044], [5.028, 9.508, 23.179], [8.152, 5.694, 17.83], [6.496, 6.01, 21.781], [6.182, 7.759, 23.6], [7.836, 4.241, 19.934], [3.769, 9.509, 21.596], [6.666, 7.805, 18.231], [4.388, 7.133, 15.16], [1.268, 4.237, 18.159], [2.84, 5.871, 17.763], [8.987, 7.757, 23.54], [7.828, 0.813, 19.964], [5.382, 5.227, 11.508], [2.364, 7.762, 22.081], [10.349, 0.82, 19.62], [3.736, 0.759, 23.55], [4.039, 9.51, 19.442], [2.624, 7.708, 19.846], [5.033, 6.008, 23.177], [5.362, 9.321, 17.755], [7.616, 4.26, 22.074], [7.74, 2.48, 17.952], [11.428, 7.761, 23.604], [6.184, 4.259, 23.601], [3.739, 7.762, 23.552], [5.91, 0.901, 16.013], [10.46, 2.509, 17.722], [10.276, 9.508, 23.172], [3.773, 6.012, 21.595], [1.246, 2.511, 21.783], [6.492, 9.511, 21.784], [5.166, 2.733, 17.725], [10.278, 2.51, 23.172], [2.914, 5.971, 15.61], [3.916, 2.559, 19.454], [6.179, 0.76, 23.603], [9.144, 2.47, 19.413], [8.986, 0.762, 23.536], [11.426, 0.76, 23.6], [4.074, 6.009, 19.493], [1.616, 7.567, 16.023], [8.989, 4.262, 23.549], [10.84, 6.267, 18.487], [7.609, 0.761, 22.071], [9.02, 2.518, 21.588], [1.584, 7.79, 18.028], [1.248, 6.012, 21.788], [11.43, 4.258, 23.602], [2.628, 0.738, 19.956], [2.363, 0.76, 22.079], [10.278, 6.008, 23.174], [2.607, 4.32, 19.897], [8.894, 3.413, 14.588], [7.612, 7.76, 22.07], [3.656, 4.027, 15.126], [6.556, 4.274, 18.214], [8.154, 7.73, 19.795], [2.519, 5.866, 13.63], [3.771, 2.507, 21.597], [9.206, 5.817, 19.501], [6.493, 2.511, 21.783], [1.34, 0.722, 18.23], [11.417, 4.395, 16.159], [2.796, 10.217, 13.726], [4.56, 6.819, 12.756], [5.804, 9.114, 15.194], [10.527, 2.392, 15.562], [1.351, 2.415, 14.177], [5.132, 4.232, 19.744], [0.895, 9.399, 14.653], [3.631, 2.998, 12.168], [2.26, 3.861, 13.254], [8.268, 5.879, 15.402], [5.559, 6.08, 18.075], [7.847, 9.728, 17.964], [6.469, 0.798, 17.964], [7.912, 9.628, 13.293], [6.511, 4.375, 16.126], [10.651, 9.112, 18.386], [5.294, 2.924, 15.572], [0.941, 0.584, 16.278], [5.098, 0.8, 19.468], [5.188, 7.818, 19.805], [6.361, 2.758, 13.926], [8.316, 1.721, 12.535]]}, "notes_on_the_results": {"known_limit": "Where our DFT code holds a lanthanide's 4f shell in the core, it uses pslibrary's PAW files with an added f projector. That projector was set by agreement with VASP, so a repeat in VASP isn't wholly independent. "}, "run_times": ["melt and quench of 2 cells with the learned potential PET-MAD, 64 runs (166 atoms): 2,256 to 5,454 s each on 4 vCPUs (AMD EPYC, Intel Xeon).", "r²SCAN relaxation in our DFT code, 128 runs (166 atoms): 138 to 1,035 s each on 16 vCPUs (AMD EPYC, Intel Xeon).", "HSE06 single point in our DFT code, 4 runs (166 atoms): 427 to 1,024 s each on 16 vCPUs (AMD EPYC, Intel Xeon)."]}